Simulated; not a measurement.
{"formula": "Ag5Al2", "space_group": "Immm", "property": "Bader charges", "method": {"name": "r²SCAN, with Bader's analysis of the density", "program": "our DFT code", "known_error": "In our tests on over 100 crystals, our DFT code's and VASP's mean charges of an element differed by 0.01 e in the median, and by about 0.3 e at most, in perchlorates, where our DFT code's match a calculation with all the electrons."}, "notes": ["Sites are numbered by element in the order of the structure's list, and are given only where an element's atoms differ by 0.05 e or more.", "A Bader charge is not an oxidation state: in a salt it's usually smaller, and in an alloy it also counts how the atoms share the space.", "Our own script averages the atoms' charges, and gives any maximum of the density on a bond between two like atoms of a non-metal or metalloid to those atoms.", "Electrons between the atoms, as in an electride, count as an atom's unless the density has a maximum there."], "caution": "The crystal's structure or ground state is in some doubt; see the notes after the results.", "structure": {"cell": {"a": 2.883, "b": 4.006, "c": 20.222}, "sites": [["Ag", "2a", 0, 0, 0], ["Ag", "4i", 0, 0, 0.1393], ["Ag", "4i", 0, 0, 0.2866], ["Al", "4i", 0, 0, 0.4271]], "relaxed_in": "r²SCAN", "starting_structure": "a calculated one from the Alexandria database"}, "values": {"mean_charges_e": {"Ag": -0.33, "Al": 0.82}, "charges_of_unlike_sites_e": {"Ag1": -0.65, "Ag2": -0.41, "Ag3": -0.09}, "mean_basin_volumes_Å3": {"Ag": 18.3, "Al": 12.7}}, "ground_state": {"method": "r²SCAN", "program": "our DFT code", "energy_above_hull_meV_per_atom": 53, "magnetic_order": "none"}, "notes_on_the_results": {"notes": ["The remaining notes are on the crystal's structure and ground state.", "Another structure of this formula, one from Alexandria in space group C2/c, lies 33 meV per atom below the crystal."]}, "run_times": {"this_property": ["Our DFT code, r²SCAN single point with Bader charges (7 atoms, 784 k-points): 25 s on 4 vCPUs (Intel Xeon)."]}}